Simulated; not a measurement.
{"formula": "Co3RuIr4", "space_group": "P4/mmm", "property": "Mössbauer parameters", "of": {"nucleus": "193Ir"}, "method": {"name": "r²SCAN", "program": "dft", "known_error": "These runs use the DFT code's usual PAW data, as the ground state did."}, "notes": ["The hyperfine field rests on the calculated magnetic order, leaves out its orbital and dipolar parts, which can be as large, and isn't given as a value. It has hardly been tested at this nucleus, and may be several times off.", "Spin–orbit coupling is left out, which can move the gradients at and beside Ir. In our tests it moved some heavy elements' by next to nothing, and Bi's in Bi₂Se₃ by over half.", "The gradients are those of the magnetic state, whose order, uneven filling of the orbitals or slight distortion can give a site a gradient or an asymmetry that the structure's symmetry forbids.", "The remaining notes are on the crystal's structure and ground state.", "r²SCAN puts the magnetic metals Cr, Fe and Co too low in energy beside many of their compounds, so one that has been made can seem unstable, most of all where that element is among its competing phases.", "r²SCAN can give a metal moments that are too large, or that the real one lacks, and can choose the wrong order."], "values": {"sites": {"Ir1": {"isomer_shift_mm_per_s": 0.65, "quadrupole_splitting_mm_per_s": 1.83, "Vzz_1e21_V_per_m2": 11.9, "asymmetry": 0, "Vzz_axis": "along c", "contact_hyperfine_field_T": null}, "Ir2": {"isomer_shift_mm_per_s": 0.7, "quadrupole_splitting_mm_per_s": 1.17, "Vzz_1e21_V_per_m2": 7.56, "asymmetry": 0, "Vzz_axis": "along c", "contact_hyperfine_field_T": null}}, "mean_isomer_shift_mm_per_s": 0.67}, "structure": {"cell": {"a": 2.68, "c": 14.422}, "sites": [["Co", "1a", 0, 0, 0], ["Co", "2g", 0, 0, 0.2431], ["Ru", "1b", 0, 0, 0.5], ["Ir", "2h", 0.5, 0.5, 0.1223], ["Ir", "2h", 0.5, 0.5, 0.3693]], "relaxed_in": "r²SCAN", "starting_structure": "a calculated one from the Alexandria database"}, "ground_state": {"method": "r²SCAN", "program": "dft", "energy_above_hull_meV_per_atom": 64, "magnetic_order": "ferrimagnetic"}, "notes_on_the_results": {"notes": ["The parameters are for atoms at rest. Velocities are for the γ ray of 73 keV. The splitting has the sign of eQVzz, for the ground level's tabulated quadrupole moment Q of +751 mb (Stone, IAEA, INDC(NDS)-0833, 2021). A site's number counts its element's sites in the structure's order.", "At Ir1 the calculation gives a contact hyperfine field of −11.2 T, counted as positive along the crystal's net spin moment.", "At Ir2 the calculation gives a contact hyperfine field of −36.5 T, counted as positive along the crystal's net spin moment.", "By Löwdin's projections in the DFT code, Ir1's d orbitals hold 8.01 electrons, and dxy + dx²−y² − (dxz + dyz)/2 − dz² is −0.09, with z along the axis of Vzz; Ir2's d orbitals hold 7.91 electrons, and dxy + dx²−y² − (dxz + dyz)/2 − dz² is −0.04, with z along the axis of Vzz. These counts move charge from anions to cations, so they compare only between sites with like neighbours, and to about 0.03 electron. A positive imbalance makes Vzz more positive, but uneven p orbitals, which aren't counted, often outweigh it.", "The isomer shift is against Ir metal, from the density at the nucleus by a straight line that is fitted to the measured shifts of 7 sites. So few sites make the known error itself unsure, and five of them are complex ions, which we calculated in salts of our own choice."]}, "run_times": {"this_property": ["r²SCAN single point with electric field gradients (8 atoms, 3,600 k-points, spin-polarised): 2.4 min on 16 vCPUs (AMD EPYC).", "r²SCAN single point with electric field gradients on a coarser k-mesh as a check (8 atoms, 1,734 k-points, spin-polarised): 7.1 min on 4 vCPUs (Intel Xeon).", "r²SCAN single point (8 atoms, 900 k-points, spin-polarised): 99 s on 4 vCPUs (AMD EPYC).", "Together these used 73 vCPU-minutes."]}}